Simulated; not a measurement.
{"formula": "Y4Rh3Au", "space_group": "P4/mmm", "property": "optical response and colour of a metal", "method": {"name": "r²SCAN", "program": "dft", "known_error": "In our tests on 21 metals, its reflectance near 633 nm missed the measured one by 4 percentage points in the median, but by 19 to 28 in copper, TiN and AuAl₂, and in an earlier test by 38 in VN."}, "notes": ["The spectrum is that of independent particles, without local fields or spin–orbit coupling. The free electrons' damping isn't calculated, but taken as 0.1 eV. The transitions between bands are smeared by 0.1 eV, and their lifetimes, which would smooth peaks and dips, are left out.", "A reflectance is a flat surface's at normal incidence, and the colour is that of its mirror reflection in daylight. They and ε are means over polarisations. The film is free-standing and has that mean ε, and the sunlight is AM1.5G. The sphere is far smaller than the wavelength, and a value for a range is a mean over photon energy. The dip is the lowest clear local minimum from 390 to 750 nm, and its place is only rough.", "The lowest plasmon is taken as the first energy at which ε₁ rises through zero with an ε₂ under 2, or under 5 if that zero is sharp. The strongest peak of energy loss can lie far higher. Over 8 eV ε₁ often grazes zero, so the plasmon can be many eV wide, and another zero could have counted. Its energy hasn't been tested against measurement."], "values": {"unscreened_plasma_energy_of_free_electrons_eV": 4.86, "polarisation_of_plasmon_and_onset": "none, as they are those of the mean ε", "lowest_plasmon_eV": 11.39, "interband_onset_eV": null, "reflectance_percent": {"450 nm": 34, "550 nm": 44, "633 nm": 57, "650 nm": 60}, "permittivity_at_633_nm": {"ε1": -6.1, "ε2": 8.2}, "dip_in_reflectance": {"wavelength_nm": 490, "reflectance_percent": 32}, "interband_ε2": {"0.5 eV": 59, "0.75 eV": 40, "1 eV": 31, "1.25 eV": 19, "1.5 eV": 15, "2 eV": 7.6, "3 eV": 8.7, "5 eV": 8.8}, "plasmonic_quality_−ε1/ε2_at_633_nm": 0.74, "colour_CIELAB": {"L*": 73, "a*": 10, "b*": 14, "C*": 17}, "sunlight_absorbed_by_an_opaque_piece_percent": 39, "daylight_through_a_10_nm_film_percent": 51, "width_of_hyperbolic_range_eV": 0.0, "absorption_of_a_small_sphere_in_water_um2_per_um3": {"400 to 700 nm": 25, "700 to 1350 nm": 5.9}, "mean_interband_ε2_from_800_to_2500_nm": 31}, "structure": {"cell": {"a": 3.426, "c": 14.138}, "sites": [["Y", "2g", 0, 0, 0.1212], ["Y", "2g", 0, 0, 0.3628], ["Rh", "1c", 0.5, 0.5, 0], ["Rh", "2h", 0.5, 0.5, 0.244], ["Au", "1d", 0.5, 0.5, 0.5]], "relaxed_in": "r²SCAN", "starting_structure": "a guess, made by putting other elements into another crystal's structure, and relaxing or resizing it with learned potentials"}, "ground_state": {"method": "r²SCAN", "program": "dft", "energy_above_hull_meV_per_atom": 13, "magnetic_order": "none"}, "notes_on_the_results": {"notes": ["The mean ε₁ first rises through zero at 2.35 eV, but with an ε₂ of 6.0 that is too damped to count as a plasmon. The lowest zero that is sharp, or has little loss, is the plasmon at 11.39 eV.", "Up to 8 eV, the mean ε₂ of the transitions between bands has a local peak of 12 at 4.4 eV. It is already over 1 at 0.3 eV, the lowest energy that is looked at, so no onset is given. A clear window, in which it stays under 1 just above the plasmon, is looked for only where the plasmon lies under 5 eV.", "At 633 nm, by axis, ε is −3.7 + 7.4i across c and −11 + 9.9i along c. Depending on the polarisation, it reflects 51% across c and 70% along c, a contrast of 19 points.", "Between 0.5 and 5 eV, a small sphere of it in water absorbs with its most prominent peak at 2.31 eV, where its cross-section for each volume is 36 μm² per μm³ and ε is −3.5 + 4.5i for the polarisation that absorbs most. By 5 eV that cross-section has risen further, to 55. The sphere's plasmon needs ε₁ near −3.5 and a small ε₂.", "From 5.17 eV to 5.53 eV, ε₁ is negative for one polarisation and positive for another, and that is the widest of several such stretches. But to count as hyperbolic it has to be larger in size than ε₂ in both, and no such range is 0.05 eV wide. Within that stretch it comes nearest at 5.36 eV, where ε is −0.70 + 9.4i across c and 0.67 + 9.0i along c."]}, "run_times": {"this_property": ["r²SCAN single point with independent-particle optics (8 atoms, 507 k-points, 142 bands, k·p interpolation between the k-points): 1.7 min on 4 vCPUs (AMD EPYC)."]}}